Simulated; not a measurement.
{"material": "amorphous TiO₂", "defect": "Pd in place of Ti", "method": "These results are calculated by density functional theory, in the hybrid HSE06 unless a key names another functional. The film is modelled by 6 periodic cells, with no surface, which were chosen from 8 for a low energy and a wide gap. First the learned potential PET-MAD-S 1.6 quenched them from the melt at about 50 K/ps, with springs to keep hot anions from pairing. r²SCAN then aged each by keeping whichever of over 100 local disturbances lowered it, and r²SCAN+rVV10 relaxed it to zero stress. Plain r²SCAN then relaxed its atoms once more. Each site is a random Ti atom of a cell. The film only relaxes about the defect, and isn't melted or annealed with it, so an impurity that was there during growth may be bonded otherwise. Our plane-wave PAW DFT code relaxed each charge at fixed volume and spin, first in r²SCAN (500 eV) from distorted starts and from the neighbouring charges' structures, and then in HSE06 (450 eV) from the best of those, at Γ. Spin–orbit coupling and zero-point motion are left out. Charged cells have Kumagai and Oba's correction, and vertical levels that of Gake et al., both in our own code, with the film's dielectric constants from perturbation theory in r²SCAN, at Γ in one to three of its cells.", "known_error": "In our tests, mostly on vacancies, H and main-group guests in oxides and nitrides, a site's thermodynamic level in HSE06 moved by 0.05 eV in VASP at the same structures (root mean square), by 0.2 in a cell four times as large, and by 0.2 with 60% more starts, which moved a mean of six sites by 0.1. Most hardly moved, and a few by 1 eV or more. Those starts moved HSE06's vertical levels by 0.4 eV, and formation energies in both HSE06 and r²SCAN by 0.2, apart from two sites in Si₃N₄. Where we compared them, HSE06's gaps of such cells lay from about 1.5 eV under measured ones (SiO₂ and AlN) to about 1 over (Nb₂O₅), so whether a level near an edge is in a real film's gap isn't settled.", "check_against_measurements": "In HSE06, eleven vertical levels in amorphous oxides were 0.9 eV from measured absorption, photoemission and detrapping energies (root mean square), which misses our bar of 0.6, though an absorption also has the attraction that these leave out. The error in a change was 1.2 eV, against 2.1 for predicting none. HSE06's thermodynamic levels in two silicate glasses failed against redox potentials in melts: under 80% of pairs were in order, and changes were worse than predicting none. A melt compensates each charge and these cells don't, and the errors follow the defect's charge, by about 1 eV for each unit.", "definitions": "A level is the Fermi level at which two relaxed charges are equal in energy, whatever barrier lies between them. A vertical level keeps the atoms of its first charge, and has no attraction between electron and hole. Each method's edges are its own highest filled and lowest empty levels of the same cell with nothing added. They can be tail states, and they and the film's own traps can lie on the miscoordinated atoms that a fast quench leaves. U is the level at which a charge gains an electron less that at which it loses one. It is given only at sites where every carrier is on or beside the defect, and the spin on the Pd changes in both steps with no bond between anions made or broken, so its mean needn't be the difference of the mean levels. A carrier counts as spread if under about half of it lies in a sphere of 15 atoms' volume. So small a cell can't hold a shallow, hydrogen-like state. A state with no unpaired electron is spin-restricted. Each method has its own state of each charge, which is the lowest that it found, except that one with a spread carrier has to be 0.7 eV lower to count, and one with a carrier trapped elsewhere 0.5 eV. Charges that weren't tried can be lower, as the film itself can trap further carriers. A bond is any contact within 0.45 Å of the covalent radii's sum that no third atom bridges at over 80°. Formation energies have the Fermi level at the method's own valence edge, and exchange atoms with fcc Pd and ω-Ti. They leave out what the glass itself gained, where undoing the defect shows a gain. If the Pd held all the change, its formal valence would be the charge plus 4. An atom's spin or share is that in its Voronoi cell.", "charges_tried": ["+1", "0", "−1", "−2", "−3", "−4"], "site": "4 of 6", "place_angstrom": [5.87, 6.61, 8.03], "bonds_of_the_Ti_that_was_there_in_r2scan": "O at 1.88, O at 1.94, O at 1.94, O at 2.05, O at 2.13, O at 2.19, O at 2.31 Å", "the_host_cells_atoms_by_number_of_bonds_in_r2scan": {"O": {"2": 16, "3": 46, "4": 10}, "Ti": {"4": 2, "5": 7, "6": 22, "7": 5}}, "structure_before_relaxing_made_from_the_r2scan_host": {"lattice_angstrom": [[10.589, 0.21, 0.247], [0.209, 10.843, 0.093], [0.248, 0.098, 10.787]], "positions_angstrom": {"O1": [4.36, 4.48, 0.69], "O2": [4.4, 3.55, 3.91], "O3": [6.6, 5.68, 9.8], "O4": [8.26, 1.69, 6.59], "O5": [0.23, 1.23, 9.55], "O6": [7.53, 3.65, 0.26], "O7": [5.27, 7.75, 9.95], "O8": [6.3, 8.4, 4.4], "O9": [2.71, 1.0, 9.96], "O10": [9.65, 1.86, 1.42], "O11": [5.15, 6.38, 3.42], "O12": [9.17, 4.1, 5.79], "O13": [9.73, 1.47, 4.36], "O14": [2.16, 7.64, 7.29], "O15": [6.7, 1.44, 4.33], "O16": [5.92, 8.26, 1.43], "O17": [1.65, 4.91, 0.65], "O18": [1.21, 3.0, 5.16], "O19": [9.97, 8.36, 7.82], "O20": [5.02, 11.01, 8.32], "O21": [1.53, 2.36, 2.55], "O22": [9.52, 4.67, 0.93], "O23": [6.15, 6.33, 6.13], "O24": [5.36, 10.74, 5.59], "O25": [3.48, 8.51, 4.7], "O26": [8.58, 3.46, 3.26], "O27": [1.55, 10.95, 1.4], "O28": [8.72, 2.81, 9.04], "O29": [8.7, 8.13, 2.75], "O30": [2.65, 4.91, 3.05], "O31": [4.94, 8.17, 7.07], "O32": [1.84, 6.01, 9.26], "O33": [10.25, 10.26, 3.14], "O34": [4.23, 5.68, 8.46], "O35": [10.91, 2.48, 7.53], "O36": [5.1, 2.55, 6.89], "O37": [10.17, 9.68, 0.49], "O38": [9.34, 7.13, 9.93], "O39": [0.26, 6.91, 0.8], "O40": [6.67, 3.71, 5.25], "O41": [6.74, 1.2, 0.63], "O42": [2.88, 9.31, 10.65], "O43": [2.73, 1.71, 7.47], "O44": [11.11, 8.79, 5.41], "O45": [5.82, 2.89, 9.52], "O46": [7.45, 5.16, 7.65], "O47": [3.3, 1.69, 4.91], "O48": [8.9, 10.67, 8.82], "O49": [8.42, 9.99, 5.31], "O50": [7.3, 6.3, 1.31], "O51": [4.2, 1.84, 1.37], "O52": [4.95, 10.31, 0.23], "O53": [2.67, 10.22, 6.71], "O54": [0.58, 3.67, 9.79], "O55": [10.02, 5.3, 8.28], "O56": [1.89, 4.13, 7.5], "O57": [6.98, 10.3, 2.7], "O58": [10.8, 6.26, 3.55], "O59": [3.26, 3.32, 9.47], "O60": [7.68, 5.84, 3.73], "O61": [0.97, 5.72, 5.89], "O62": [1.43, 8.18, 2.59], "O63": [10.82, 11.07, 6.74], "O64": [1.62, 10.93, 4.31], "O65": [6.15, 3.85, 2.23], "O66": [8.93, 6.74, 6.02], "O67": [0.88, 9.55, 8.85], "O68": [3.35, 6.85, 1.35], "O69": [7.35, 7.69, 8.48], "O70": [3.64, 5.91, 5.79], "O71": [7.95, 9.17, 10.67], "O72": [3.68, 9.83, 2.31], "Ti73": [6.67, 10.25, 0.93], "Ti74": [4.72, 7.19, 5.14], "Ti75": [4.5, 4.93, 2.55], "Ti76": [3.33, 4.97, 10.17], "Ti77": [9.33, 1.34, 7.91], "Ti78": [10.54, 7.0, 5.12], "Ti79": [0.19, 1.1, 2.45], "Ti80": [3.29, 0.39, 0.86], "Ti81": [7.06, 7.41, 10.6], "Ti82": [7.59, 5.26, 5.56], "Ti83": [10.26, 8.7, 2.05], "Ti84": [9.67, 3.01, 10.75], "Ti85": [2.47, 3.14, 3.86], "Ti86": [4.48, 9.92, 6.96], "Ti87": [1.69, 1.22, 5.97], "Ti88": [2.62, 5.83, 7.33], "Ti89": [1.63, 6.22, 1.99], "Ti90": [8.24, 2.57, 4.84], "Ti91": [4.11, 8.37, 0.59], "Ti92": [1.15, 9.03, 7.07], "Ti93": [7.24, 4.03, 9.18], "Ti94": [2.43, 9.41, 3.56], "Ti95": [5.74, 2.72, 0.76], "Ti96": [8.95, 6.79, 8.0], "Ti97": [1.48, 10.5, 10.35], "Ti98": [6.82, 10.24, 4.49], "Ti99": [10.8, 4.31, 6.84], "Ti100": [9.6, 9.2, 9.55], "Ti101": [10.9, 5.87, 10.48], "Ti102": [1.59, 2.42, 8.87], "Ti103": [5.2, 2.29, 5.07], "Ti104": [4.44, 1.93, 8.4], "Ti105": [7.01, 7.44, 2.92], "Ti106": [10.11, 10.49, 5.02], "Ti107": [7.96, 4.62, 2.05], "Pd108": [5.87, 6.61, 8.03]}}, "gap_in_hse06_ev": 4.23, "gap_in_r2scan_ev": 2.96, "levels": [{"charges": "+1/0", "above_valence_edge_in_hse06_ev": 1.27, "below_conduction_edge_in_hse06_ev": 2.96, "above_valence_edge_in_r2scan_ev": 0.27}, {"charges": "0/−1", "above_valence_edge_in_hse06_ev": 2.23, "below_conduction_edge_in_hse06_ev": 2.0, "above_valence_edge_in_r2scan_ev": 1.64}, {"charges": "−1/−2", "above_valence_edge_in_hse06_ev": 1.94, "below_conduction_edge_in_hse06_ev": 2.3, "above_valence_edge_in_r2scan_ev": 1.5}, {"charges": "−2/−3", "above_valence_edge_in_hse06_ev": 3.26, "below_conduction_edge_in_hse06_ev": 0.97, "above_valence_edge_in_r2scan_ev": 2.51}, {"charges": "−3/−4", "above_valence_edge_in_hse06_ev": 4.27, "below_conduction_edge_in_hse06_ev": -0.04, "above_valence_edge_in_r2scan_ev": 3.26, "notes_on_hse06": ["Here it lies above the conduction edge, so charge −4 is at best metastable."]}, {"charges": "0/−2", "above_valence_edge_in_hse06_ev": 2.08, "below_conduction_edge_in_hse06_ev": 2.15, "above_valence_edge_in_r2scan_ev": 1.57}], "vertical_levels": [{"from_charge": "+1", "to_charge": "0", "above_valence_edge_in_hse06_ev": 3.44, "below_conduction_edge_in_hse06_ev": 0.8}, {"from_charge": "0", "to_charge": "−1", "above_valence_edge_in_hse06_ev": 3.42, "below_conduction_edge_in_hse06_ev": 0.81}, {"from_charge": "−1", "to_charge": "0", "above_valence_edge_in_hse06_ev": 1.05, "below_conduction_edge_in_hse06_ev": 3.19}, {"from_charge": "−1", "to_charge": "−2", "above_valence_edge_in_hse06_ev": 3.77, "below_conduction_edge_in_hse06_ev": 0.46}, {"from_charge": "−2", "to_charge": "−1", "above_valence_edge_in_hse06_ev": 0.89, "below_conduction_edge_in_hse06_ev": 3.35}, {"from_charge": "−2", "to_charge": "−3", "above_valence_edge_in_hse06_ev": 4.27, "below_conduction_edge_in_hse06_ev": -0.04, "notes_on_hse06": ["Here it lies within the conduction band."]}, {"from_charge": "−3", "to_charge": "−2", "above_valence_edge_in_hse06_ev": 2.12, "below_conduction_edge_in_hse06_ev": 2.11}, {"from_charge": "−4", "to_charge": "−3", "above_valence_edge_in_hse06_ev": 2.91, "below_conduction_edge_in_hse06_ev": 1.32}], "u_by_charge_in_hse06_ev": {"−1": -0.29, "−2": 1.33, "−3": 1.01}, "states_in_hse06": [{"charge": "+1", "unpaired_electrons": 1, "carriers": "on or beside the defect", "lowest_of_the_charges_tried_at_fermi_levels": "below 1.27 eV", "formation_energy_in_r2scan_ev": 8.84, "correction_included_in_hse06_ev": 0.07, "bonds_of_the_added_Pd": "O at 1.97, O at 2.01, O at 2.01, O at 2.01, O at 2.22, O at 2.28 Å", "new_bonds_between_anions": ["O38–O69 at 1.40 Å"], "atoms_with_most_spin": [{"atom": "Pd108", "spin": 0.65}, {"atom": "O23", "spin": 0.12, "from_the_added_atom_angstrom": 2.2, "bonds": "Ti at 1.78, Ti at 1.94, Pd at 2.22 Å"}], "other_minima": [{"uncorrected_energy_over_this_in_hse06_ev": 0.4, "unpaired_electrons": 1}, {"uncorrected_energy_over_this_in_hse06_ev": 0.51, "unpaired_electrons": 1}, {"uncorrected_energy_over_this_in_hse06_ev": 0.96, "unpaired_electrons": 1}, {"uncorrected_energy_over_this_in_hse06_ev": 1.34, "unpaired_electrons": 3, "carriers": "some trapped elsewhere in the film"}, {"uncorrected_energy_over_this_in_hse06_ev": 1.52, "unpaired_electrons": 3}, {"uncorrected_energy_over_this_in_hse06_ev": 2.03, "unpaired_electrons": 3}], "unpaired_electrons_tried_in_either_method": [1, 3, 5], "starts": {"HSE06": 7, "r²SCAN": 21}, "largest_force_ev_per_angstrom": 0.021, "relaxed_positions_of_atoms_that_moved_over_0.15_angstrom": {"O1": [4.34, 4.62, 0.58], "O2": [4.58, 3.48, 3.83], "O3": [6.77, 5.85, 9.65], "O4": [8.39, 1.7, 6.45], "O5": [0.28, 1.57, 9.15], "O6": [7.58, 3.72, 0.08], "O7": [5.27, 7.75, 10.26], "O8": [6.41, 8.31, 4.45], "O9": [2.79, 0.68, 10.24], "O10": [9.85, 1.76, 1.16], "O11": [5.25, 6.28, 3.52], "O12": [9.32, 4.09, 5.43], "O13": [9.82, 1.47, 4.2], "O16": [5.94, 8.11, 1.68], "O18": [1.45, 2.94, 4.67], "O19": [9.87, 8.54, 7.83], "O21": [1.9, 1.8, 2.22], "O22": [9.63, 4.48, 0.98], "O23": [6.07, 6.06, 6.18], "O24": [5.43, 10.61, 5.69], "O26": [8.44, 3.22, 3.02], "O27": [1.44, 10.51, 1.41], "O28": [8.68, 2.87, 8.88], "O29": [9.02, 7.85, 3.26], "O30": [2.75, 4.6, 2.93], "O35": [10.91, 2.66, 7.0], "O37": [10.28, 9.37, 0.39], "O38": [7.67, 8.44, 9.11], "O39": [0.16, 6.69, 1.1], "O40": [6.79, 3.62, 5.3], "O42": [2.86, 8.82, 10.65], "O45": [5.79, 3.02, 9.45], "O46": [8.13, 5.12, 7.57], "O47": [3.48, 1.56, 4.8], "O48": [8.93, 10.95, 8.95], "O50": [7.61, 6.4, 1.32], "O52": [4.88, 10.24, 0.57], "O54": [0.34, 3.94, 9.43], "O55": [9.68, 6.56, 9.51], "O56": [1.73, 4.35, 7.11], "O58": [11.14, 5.8, 4.15], "O59": [3.06, 3.25, 9.32], "O60": [7.71, 5.62, 3.67], "O61": [0.14, 6.03, 6.35], "O62": [1.19, 7.91, 2.88], "O65": [6.15, 3.99, 2.01], "O66": [8.64, 6.92, 5.73], "O67": [0.83, 9.75, 8.78], "O68": [3.32, 6.79, 1.77], "O69": [7.44, 7.76, 7.91], "O70": [3.44, 5.98, 5.79], "O71": [8.06, 9.23, 11.09], "O72": [3.5, 9.66, 2.38], "Ti73": [6.64, 10.36, 1.08], "Ti74": [4.7, 7.07, 5.25], "Ti77": [9.43, 1.49, 7.8], "Ti78": [10.21, 7.21, 4.83], "Ti79": [0.18, 0.91, 2.26], "Ti80": [3.12, 0.48, 1.12], "Ti81": [7.04, 7.53, 10.82], "Ti84": [9.72, 3.03, 10.55], "Ti85": [2.83, 2.75, 3.5], "Ti87": [1.73, 1.16, 5.84], "Ti88": [2.58, 5.98, 7.46], "Ti89": [1.67, 6.02, 2.18], "Ti91": [4.1, 8.36, 0.92], "Ti94": [2.33, 9.22, 3.71], "Ti96": [9.26, 6.73, 7.71], "Ti97": [1.7, 10.11, 10.37], "Ti99": [11.03, 4.42, 5.87], "Ti100": [9.44, 9.41, 9.52], "Ti101": [10.94, 5.82, 10.66], "Ti102": [1.39, 2.81, 8.35], "Ti105": [7.06, 7.25, 3.08], "Pd108": [5.74, 6.83, 8.23]}}, {"charge": "0", "unpaired_electrons": 0, "carriers": "on or beside the defect", "lowest_of_the_charges_tried_at_fermi_levels": "above 1.27 eV and below 2.08 eV", "formation_energy_in_r2scan_ev": 9.11, "bonds_of_the_added_Pd": "O at 1.92, O at 1.97, O at 1.99, O at 1.99, O at 2.03, O at 2.03 Å", "other_minima": [{"uncorrected_energy_over_this_in_hse06_ev": 1.24, "unpaired_electrons": 0}], "unpaired_electrons_tried_in_either_method": [0, 2, 4], "starts": {"HSE06": 3, "r²SCAN": 14}, "largest_force_ev_per_angstrom": 0.032, "relaxed_positions_of_atoms_that_moved_over_0.15_angstrom": {"O1": [4.31, 4.62, 0.62], "O3": [6.85, 5.75, 9.48], "O7": [5.41, 7.67, 10.03], "O23": [6.17, 6.27, 6.36], "O26": [8.49, 3.32, 3.17], "O28": [8.71, 2.65, 9.12], "O34": [4.06, 5.75, 8.52], "O40": [6.62, 3.69, 5.06], "O46": [7.31, 4.37, 7.4], "O55": [9.73, 5.22, 8.17], "O69": [7.37, 7.86, 8.33], "Ti81": [7.24, 7.42, 10.63], "Ti93": [7.27, 3.91, 9.03], "Ti101": [10.93, 5.85, 10.65], "Pd108": [5.74, 6.86, 8.26]}}, {"charge": "−1", "unpaired_electrons": 1, "carriers": "on or beside the defect", "formation_energy_in_r2scan_ev": 10.76, "correction_included_in_hse06_ev": -0.02, "bonds_of_the_added_Pd": "O at 1.95, O at 2.01, O at 2.02, O at 2.05, O at 2.15, O at 2.31 Å", "atoms_with_most_spin": [{"atom": "Pd108", "spin": 0.65}, {"atom": "O7", "spin": 0.13, "from_the_added_atom_angstrom": 2.2, "bonds": "Ti at 1.86, Ti at 1.89, Pd at 2.15 Å"}], "other_minima": [{"uncorrected_energy_over_this_in_hse06_ev": 0.08, "unpaired_electrons": 1}, {"uncorrected_energy_over_this_in_hse06_ev": 1.1, "unpaired_electrons": 3}], "unpaired_electrons_tried_in_either_method": [1, 3], "starts": {"HSE06": 4, "r²SCAN": 20}, "largest_force_ev_per_angstrom": 0.02, "relaxed_positions_of_atoms_that_moved_over_0.15_angstrom": {"O1": [4.29, 4.61, 0.61], "O3": [6.76, 5.71, 9.6], "O7": [5.33, 7.74, 10.17], "O12": [9.19, 4.05, 5.64], "O26": [8.47, 3.33, 3.16], "O32": [1.68, 6.01, 9.25], "O34": [4.03, 5.7, 8.52], "O40": [6.65, 3.68, 5.09], "O46": [7.35, 4.52, 7.42], "O55": [9.77, 5.23, 8.17], "O68": [3.36, 6.91, 1.54], "Ti91": [4.11, 8.41, 0.76], "Ti93": [7.25, 3.95, 9.03], "Pd108": [5.71, 6.8, 8.28]}}, {"charge": "−2", "unpaired_electrons": 0, "carriers": "on or beside the defect", "lowest_of_the_charges_tried_at_fermi_levels": "above 2.08 eV and below 3.26 eV", "formation_energy_in_r2scan_ev": 12.26, "correction_included_in_hse06_ev": -0.07, "bonds_of_the_added_Pd": "O at 1.95, O at 2.02, O at 2.06, O at 2.08 Å", "other_minima": [{"uncorrected_energy_over_this_in_hse06_ev": 0.4, "unpaired_electrons": 2}, {"uncorrected_energy_over_this_in_hse06_ev": 0.47, "unpaired_electrons": 2}, {"uncorrected_energy_over_this_in_hse06_ev": 0.72, "unpaired_electrons": 0}], "unpaired_electrons_tried_in_either_method": [0, 2], "starts": {"HSE06": 6, "r²SCAN": 21}, "largest_force_ev_per_angstrom": 0.022, "relaxed_positions_of_atoms_that_moved_over_0.15_angstrom": {"O1": [4.37, 4.64, 0.54], "O2": [4.24, 3.83, 3.92], "O3": [9.21, 5.17, 9.63], "O9": [2.69, 0.84, 9.91], "O12": [9.31, 4.05, 5.6], "O14": [1.77, 7.35, 6.59], "O15": [6.55, 1.52, 4.57], "O17": [1.67, 5.35, 0.34], "O18": [1.14, 2.42, 5.24], "O20": [5.24, 11.15, 8.33], "O21": [1.4, 2.52, 2.75], "O22": [9.54, 4.51, 1.28], "O23": [6.36, 6.41, 6.3], "O24": [5.19, 10.52, 5.59], "O25": [3.45, 8.21, 4.53], "O26": [8.29, 3.25, 3.22], "O28": [8.65, 2.59, 9.22], "O29": [8.51, 8.31, 2.75], "O30": [2.53, 4.91, 2.76], "O31": [4.82, 8.24, 6.99], "O32": [3.26, 5.92, 8.69], "O34": [6.55, 5.78, 9.58], "O35": [10.76, 2.55, 7.74], "O36": [5.04, 2.78, 6.87], "O38": [10.54, 7.14, 9.68], "O39": [-0.09, 6.76, 1.18], "O40": [6.76, 3.87, 5.29], "O43": [2.78, 1.55, 7.47], "O44": [11.01, 8.85, 5.28], "O45": [5.92, 3.03, 9.47], "O46": [8.07, 5.06, 7.59], "O47": [3.46, 1.84, 4.86], "O51": [4.13, 1.9, 1.17], "O53": [2.7, 10.03, 6.68], "O54": [0.68, 3.61, 9.95], "O55": [10.83, 5.77, 7.28], "O56": [1.93, 3.92, 7.55], "O57": [6.7, 10.49, 2.78], "O58": [11.07, 6.54, 3.84], "O59": [3.32, 3.15, 9.45], "O61": [1.59, 4.78, 5.21], "O62": [1.4, 8.29, 2.39], "O64": [1.79, 10.84, 4.25], "O65": [5.97, 3.91, 2.18], "O66": [9.09, 6.79, 5.89], "O68": [3.42, 6.91, 1.6], "O69": [8.15, 7.68, 9.11], "O70": [3.88, 5.81, 5.96], "O71": [7.95, 9.2, 10.85], "Ti75": [4.4, 5.08, 2.45], "Ti78": [10.88, 6.95, 5.53], "Ti82": [7.77, 5.49, 5.65], "Ti83": [10.13, 8.77, 2.1], "Ti85": [2.34, 3.42, 4.04], "Ti86": [4.49, 9.99, 7.11], "Ti87": [2.15, 0.98, 5.74], "Ti88": [2.45, 5.64, 7.07], "Ti89": [1.58, 6.4, 2.05], "Ti91": [4.04, 8.43, 0.72], "Ti92": [0.98, 9.02, 7.01], "Ti93": [7.53, 4.27, 9.18], "Ti95": [5.76, 2.77, 0.61], "Ti96": [9.34, 6.51, 8.2], "Ti99": [10.96, 3.96, 6.56], "Ti100": [9.51, 9.05, 9.53], "Ti101": [10.66, 5.73, 10.84], "Ti103": [5.31, 2.74, 5.06], "Ti104": [4.56, 2.04, 8.37], "Ti107": [7.83, 4.55, 2.15], "Pd108": [5.71, 6.98, 8.19]}}, {"charge": "−3", "unpaired_electrons": 1, "carriers": "on or beside the defect", "lowest_of_the_charges_tried_at_fermi_levels": "above 3.26 eV", "formation_energy_in_r2scan_ev": 14.77, "correction_included_in_hse06_ev": 0.01, "bonds_of_the_added_Pd": "O at 2.09, O at 2.16, O at 2.22, O at 2.32 Å", "atoms_with_most_spin": [{"atom": "Pd108", "spin": 0.76}], "other_minima": [{"uncorrected_energy_over_this_in_hse06_ev": 0.37, "unpaired_electrons": 1}, {"uncorrected_energy_over_this_in_hse06_ev": 0.81, "unpaired_electrons": 3, "carriers": "some trapped elsewhere in the film"}], "unpaired_electrons_tried_in_either_method": [1, 3], "starts": {"HSE06": 4, "r²SCAN": 27}, "largest_force_ev_per_angstrom": 0.011, "relaxed_positions_of_atoms_that_moved_over_0.15_angstrom": {"O1": [4.34, 4.64, 0.55], "O2": [4.25, 3.84, 3.92], "O3": [9.24, 5.16, 9.6], "O7": [5.18, 7.79, 10.15], "O9": [2.7, 0.83, 9.91], "O12": [9.36, 4.02, 5.6], "O14": [1.78, 7.35, 6.61], "O15": [6.57, 1.53, 4.56], "O17": [1.66, 5.37, 0.34], "O18": [1.16, 2.44, 5.24], "O20": [5.26, 11.13, 8.33], "O21": [1.41, 2.53, 2.76], "O22": [9.56, 4.52, 1.27], "O23": [6.42, 6.45, 6.03], "O24": [5.19, 10.58, 5.57], "O25": [3.41, 8.18, 4.49], "O26": [8.31, 3.25, 3.22], "O28": [8.67, 2.58, 9.22], "O29": [8.52, 8.32, 2.76], "O30": [2.53, 4.9, 2.76], "O31": [4.83, 8.28, 6.88], "O32": [3.27, 5.92, 8.71], "O34": [6.6, 5.7, 9.74], "O35": [10.78, 2.53, 7.74], "O36": [5.05, 2.76, 6.86], "O38": [10.51, 7.18, 9.69], "O39": [-0.1, 6.77, 1.18], "O40": [6.79, 3.87, 5.29], "O43": [2.8, 1.52, 7.47], "O44": [11.04, 8.84, 5.27], "O45": [5.94, 3.02, 9.46], "O46": [8.04, 5.12, 7.57], "O47": [3.47, 1.85, 4.84], "O51": [4.15, 1.9, 1.17], "O53": [2.7, 10.03, 6.63], "O54": [0.72, 3.61, 9.94], "O55": [10.85, 5.76, 7.32], "O56": [1.98, 3.91, 7.54], "O57": [6.76, 10.54, 2.77], "O58": [11.08, 6.53, 3.84], "O59": [3.34, 3.13, 9.45], "O61": [1.59, 4.81, 5.21], "O62": [1.39, 8.3, 2.38], "O64": [1.77, 10.87, 4.25], "O65": [5.98, 3.92, 2.15], "O66": [9.15, 6.79, 5.9], "O67": [1.02, 9.48, 8.79], "O68": [3.42, 6.9, 1.66], "O69": [8.12, 7.66, 9.09], "O70": [3.9, 5.8, 5.97], "O71": [7.95, 9.19, 10.84], "Ti75": [4.41, 5.09, 2.45], "Ti76": [3.29, 4.81, 10.13], "Ti78": [10.93, 6.92, 5.54], "Ti82": [7.81, 5.49, 5.6], "Ti83": [10.13, 8.77, 2.09], "Ti85": [2.35, 3.43, 4.04], "Ti87": [2.16, 0.99, 5.73], "Ti88": [2.47, 5.63, 7.07], "Ti89": [1.58, 6.39, 2.05], "Ti91": [4.06, 8.43, 0.79], "Ti92": [0.99, 9.02, 7.01], "Ti93": [7.53, 4.29, 9.19], "Ti95": [5.78, 2.76, 0.59], "Ti96": [9.32, 6.51, 8.16], "Ti99": [10.97, 3.96, 6.58], "Ti100": [9.5, 9.03, 9.53], "Ti101": [10.66, 5.74, 10.82], "Ti103": [5.33, 2.75, 5.06], "Ti104": [4.59, 2.01, 8.37], "Ti107": [7.84, 4.55, 2.13], "Pd108": [5.68, 6.89, 8.19]}}, {"charge": "−4", "unpaired_electrons": 0, "carriers": "on or beside the defect", "formation_energy_in_r2scan_ev": 18.02, "correction_included_in_hse06_ev": 0.26, "bonds_of_the_added_Pd": "O at 1.97, O at 2.01 Å", "other_minima": [{"uncorrected_energy_over_this_in_hse06_ev": -0.1, "unpaired_electrons": 2, "carriers": "some trapped elsewhere in the film"}, {"uncorrected_energy_over_this_in_hse06_ev": 0.1, "unpaired_electrons": 0}, {"uncorrected_energy_over_this_in_hse06_ev": 0.38, "unpaired_electrons": 0}], "unpaired_electrons_tried_in_either_method": [0, 2], "starts": {"HSE06": 5, "r²SCAN": 19}, "largest_force_ev_per_angstrom": 0.026, "relaxed_positions_of_atoms_that_moved_over_0.15_angstrom": {"O2": [4.38, 3.41, 3.76], "O3": [7.5, 5.9, 9.47], "O7": [5.21, 7.43, 10.32], "O8": [6.26, 8.49, 4.25], "O9": [2.65, 0.84, 9.91], "O16": [5.89, 8.37, 1.56], "O17": [1.71, 5.02, 0.8], "O19": [10.07, 8.28, 7.73], "O20": [5.2, 11.36, 8.34], "O23": [6.21, 6.39, 5.91], "O24": [5.4, 10.96, 5.54], "O25": [3.33, 8.33, 4.48], "O28": [8.73, 2.66, 9.09], "O31": [4.94, 8.56, 6.52], "O34": [4.09, 5.44, 8.55], "O36": [5.05, 2.74, 6.73], "O38": [9.88, 7.11, 9.89], "O39": [0.16, 6.83, 1.07], "O40": [6.67, 3.68, 5.0], "O41": [6.66, 1.17, 0.5], "O45": [5.88, 3.1, 9.47], "O46": [7.21, 4.46, 7.33], "O51": [4.19, 1.84, 1.16], "O55": [9.66, 5.01, 8.22], "O57": [6.98, 10.46, 2.7], "O58": [10.85, 6.36, 3.82], "O59": [3.23, 3.18, 9.57], "O61": [0.85, 5.77, 6.13], "O66": [8.82, 6.65, 6.19], "O68": [3.32, 6.95, 1.66], "O69": [7.87, 8.15, 8.8], "O71": [8.01, 9.15, 10.89], "Ti78": [10.44, 7.05, 5.37], "Ti86": [4.51, 10.22, 7.0], "Ti89": [1.62, 6.28, 2.19], "Ti91": [4.08, 8.38, 0.83], "Ti93": [7.46, 4.1, 8.97], "Ti95": [5.81, 2.75, 0.61], "Ti96": [8.97, 6.79, 8.2], "Ti101": [11.0, 5.83, 10.73], "Ti104": [4.52, 2.2, 8.31], "Pd108": [5.05, 8.03, 8.41]}}]}